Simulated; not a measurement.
{"formula": "TlMnVS3", "space_group": "Cmcm", "property": "altermagnetism and spin splitting", "method": {"name": "r²SCAN", "program": "dft", "known_error": "Its classing of a given order agreed with a second analysis for all 137 antiferromagnets in our tests, so it is as sure as the calculated order and structure."}, "notes": ["These values belong to the calculated collinear order, which may well not be the real one, and another order would have others.", "The values leave out spin–orbit coupling.", "The remaining notes are on the crystal's structure and ground state.", "r²SCAN can choose the wrong magnetic order, or give one to a crystal that really has none."], "caution": "The crystal's structure or ground state is in some doubt; see the notes after the results.", "values": {"is_altermagnet": false, "largest_spin_moment_within_a_sphere_μB": 3.65, "best_other_order_less_best_altermagnet_meV_per_magnetic_atom": -105}, "structure": {"cell": {"a": 3.677, "b": 14.389, "c": 9.567}, "sites": [["Tl", "4c", 0, 0.2547, 0.25], ["Mn", "4c", 0, 0.538, 0.25], ["V", "4a", 0, 0, 0], ["S", "4c", 0, 0.9402, 0.25], ["S", "8f", 0, 0.3849, 0.542]], "relaxed_in": "r²SCAN", "starting_structure": "a calculated one from the Alexandria database"}, "ground_state": {"method": "r²SCAN", "program": "dft", "energy_above_hull_meV_per_atom": 69, "magnetic_order": "antiferromagnetic"}, "notes_on_the_results": {"notes": ["In the calculated order, spins are opposed in half of the Mn–V pairs at 3.07 Å and in all of the Mn–Mn pairs at 3.68 Å. The real crystal's pattern can be another.", "It isn't an altermagnet, since a translation takes one spin's atoms to the other's, which makes the two spins' bands the same at every k-point. Of the orders that were searched, the best altermagnet lies 105 meV per Mn or V atom higher. That compares the best order of each sort on the structure and k-points of the search's rougher runs, and so leaves out what each gains by relaxing.", "The remaining notes are on the crystal's structure and ground state.", "In its magnetic order, a distortion strains the crystal by up to 0.8% and shifts atoms by up to 0.04 Å, which is averaged out in the structure that is given.", "Without a U, the gap in r²SCAN of a compound with moments on an open d shell can be several times too narrow."]}}